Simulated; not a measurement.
{"formula": "AgZnInTe3", "space_group": "Cm", "property": "doping limits", "method": {"name": "r²SCAN+rVV10 supercells of the charged native defects, at one k-point, corrected for their size, and set against HSE06's band edges", "program": "VASP 6.6.1, with our DFT code for the band edges and the permittivity, and pydefect 0.10.1 for the correction", "known_error": "Where two crystals' limits differed by 0.75 eV or more, the one with the lower value had reached the higher measured carrier density in 26 of 26 p-type pairs, mostly against three oxides, and 36 of 47 n-type ones, and in wide gaps the limits can be too hopeful by 0.7 eV or more."}, "notes": ["The limits are from vacancies of Ag, Zn, In and Te; interstitial Ag, Zn, In and Te; the antisites Te on Ag, Te on Zn, Te on In, Ag on Te, Zn on Te, Zn on Ag, In on Te, In on Ag, In on Zn, Ag on Zn, Ag on In and Zn on In. Net charges are in brackets, with any spin. With its electrons paired, each is taken at its usual charges, or, if it has none, at growing charges of both signs, up to one that is too great for it, and beyond 4 only as far as its ions' full charges lead. Unpaired electrons are tried where one of those states has a level for them. A listed state needn't be the defect's stable one anywhere in the gap, and at a high charge may include carriers that the host traps beside it. The supercell has 48 atoms, and its images lie 10.9 Å apart. There, at one mean-value k-point, away from Γ, VASP relaxed 138 defect structures with PBEsol, and then, with r²SCAN+rVV10, each defect's best at each charge that it held. A relaxation stops, often at its first step in the second functional, once it is predicted to gain under 4 meV more in the first or 8 meV in the second, and that gain is counted. One that runs out of steps may have up to 50 meV left. The size correction (after Kumagai and Oba) uses a static permittivity of 11.3 to 12.0 by axis.", "A limit is the Fermi level at which the first of these native defects costs nothing, and says nothing of whether a dopant dissolves or is shallow.", "The remaining notes are on the crystal's structure and ground state.", "r²SCAN+rVV10 puts Cu's and Ag's filled d levels too high, so such a compound's gap is typically 0.6 to 1.1 eV too narrow, and can close.", "With spin–orbit coupling a gap in r²SCAN+rVV10 is usually too narrow, so it needn't be nearer the real one than the gap without."], "caution": "Some of these results are doubtful; see the notes after them.", "structure": {"cell": {"a": 14.823, "b": 4.45, "c": 6.367, "beta": 115.52}, "sites": [["Ag", "2a", 0, 0, 0], ["Zn", "2a", 0.3389, 0, 0.3382], ["In", "2a", 0.6688, 0, 0.6552], ["Te", "2a", 0.1746, 0, 0.9364], ["Te", "2a", 0.4945, 0, 0.2489], ["Te", "2a", 0.8377, 0, 0.5656]], "relaxed_in": "r²SCAN+rVV10", "starting_structure": "a calculated one, made by putting other elements into a structure from the Materials Project or the Crystallography Open Database and relaxing it with the learned potential PET-OMat"}, "values": {"host_band_gap_eV": 1.02, "p_type_limit_above_valence_band_eV": -0.03, "n_type_limit_below_conduction_band_eV": 0.32, "growth_for_these_limits": "the best for each doping"}, "ground_state": {"method": "r²SCAN+rVV10", "program": "our DFT code", "energy_above_hull_meV_per_atom": 14, "magnetic_order": "none"}, "notes_on_the_results": {"notes": ["Aligned by the mean electrostatic potential, HSE06's valence-band top lies 0.27 eV below r²SCAN+rVV10's, and its conduction-band bottom 0.19 eV above r²SCAN+rVV10's, whose gap is 0.55 eV with the supercell's settings. These values leave out spin–orbit coupling, which narrows the ground state's gap by 0.12 eV. The chemical potentials are bounded by the crystal's competing phases, calculated in our DFT code with r²SCAN+rVV10 at 0 K. Any lower form of its own formula is ignored. These energies put the crystal 14 meV per atom above its competing phases of other formulas, which is within the functional's error, so it is taken as level with them, which narrows the chemical potentials' range or fixes them.", "p-type limit: −0.03 eV, counted from the valence-band top into the gap, and so inside the band. Only with the Fermi level there would In on Zn (+) cost nothing. By HSE06's edges that is too near the edge to tell whether p-type doping is hindered. This is with chemical potentials, counted from the elements at 0 K, of −0.12 eV for Ag, −1.07 eV for Zn, −1.18 eV for In and 0.00 eV for Te, in equilibrium with elemental Te, solid ZnTe from the Materials Project, solid AgInTe₂ from the Materials Project and solid Ag₂Te from the Materials Project.", "In that growth, with the Fermi level at the valence-band top, the formation energies, in the order in which the donors would pin it, are 0.03 eV for In on Zn (+), 0.08 eV for Zn on Ag (+), 0.48 eV for In on Ag (2+), 0.49 eV for interstitial Ag (+), 1.64 eV for interstitial Zn (2+), 2.57 eV for interstitial In (3+), 1.82 eV for Te on Zn (2+), 2.96 eV for Te on Ag (3+), 2.04 eV for Te on Ag (2+, spin 1/2), 2.17 eV for interstitial In (2+, spin 1/2), 2.27 eV for the Te vacancy (2+), 3.60 eV for Ag on Te (3+), 3.72 eV for In on Te (3+), 1.34 eV for Te on Ag (+), 1.35 eV for In on Ag (+, spin 1/2), 1.38 eV for Te on In (+), 1.53 eV for Te on Zn (+, spin 1/2), 3.59 eV for Zn on Te (2+), 3.69 eV for In on Te (2+, spin 1/2), 4.05 eV for Ag on Te (2+, spin 1/2), 2.35 eV for interstitial Zn (+, spin 1/2), 2.45 eV for Ag on Te (+), 2.71 eV for interstitial In (+), 2.85 eV for the Te vacancy (+, spin 1/2), 2.87 eV for In on Te (+) and 3.61 eV for Zn on Te (+, spin 1/2). Where a defect costs more at a greater charge, by these energies it never takes that charge with the Fermi level in the gap. In on Zn (+) has 4 Te at 2.78 to 2.83 Å, where Zn had 4 Te at 2.60 to 2.67 Å.", "n-type limit: 0.32 eV, counted from the conduction-band bottom into the gap. With the Fermi level there, Zn on In (−) costs nothing. This is with chemical potentials, counted from the elements at 0 K, of 0.00 eV for Ag, −0.71 eV for Zn, −0.58 eV for In and −0.36 eV for Te, in equilibrium with elemental Ag, solid ZnTe from the Materials Project, solid AgInTe₂ from the Materials Project and solid ZnIn₂Te₄ from the Materials Project.", "In that growth, with the Fermi level at the conduction-band bottom, the formation energies, in the order in which the acceptors would pin it, are −0.32 eV for Zn on In (−), −0.31 eV for Ag on Zn (−), −0.26 eV for the Ag vacancy (−), −0.32 eV for the Zn vacancy (2−), −0.11 eV for Ag on In (2−), 0.51 eV for the In vacancy (3−), 0.40 eV for the Zn vacancy (−, spin 1/2), 0.81 eV for the In vacancy (2−, spin 1/2), 0.47 eV for Ag on In (−, spin 1/2), 2.00 eV for In on Te (3−), 2.81 eV for Zn on Te (4−), 2.27 eV for Ag on Te (3−), 3.19 eV for Ag on Te (4−, spin 1/2), 2.73 eV for Zn on Te (3−, spin 1/2), 2.00 eV for the Te vacancy (2−), 2.15 eV for In on Te (2−, spin 1/2), 2.45 eV for In on Zn (2−, spin 1/2), 1.25 eV for In on Zn (−), 2.56 eV for Ag on Te (2−, spin 1/2), 2.68 eV for Zn on Te (2−), 3.32 eV for interstitial Te (2−), 1.95 eV for the Te vacancy (−, spin 1/2), 2.13 eV for In on Te (−), 2.18 eV for Ag on Te (−), 2.96 eV for Zn on Te (−, spin 1/2) and 3.11 eV for interstitial Te (−, spin 1/2). Where a defect costs more at a greater charge, by these energies it never takes that charge with the Fermi level in the gap. Zn on In (−) has 4 Te at 2.59 to 2.68 Å, where In had 4 Te at 2.76 to 2.83 Å.", "Te on Zn (4+), Te on Zn (3+), Te on In (3+), Te on In (2+), Zn on Te (4+), Zn on Te (3+), In on Te (5+) and In on Te (4+) are left out, since each doesn't hold that charge here, and takes electrons from the valence band or from distant atoms. Whether a defect holds a charge was tested only in PBEsol or r²SCAN, so a state that is left out might be held with the Fermi level between r²SCAN's band edge and HSE06's. The p-type limit lies beyond r²SCAN's own band edge, so such a state could pin the Fermi level sooner. A hole or an electron in a wide orbital that is made of a band's own states is taken to move with that band's edge from r²SCAN to HSE06. The formation energies above include that change, which is 0.55 eV for Te on Ag (3+), 0.27 eV for Te on Ag (2+, spin 1/2) and 0.19 eV for In on Zn (2−, spin 1/2)."]}, "run_times": {"this_property": ["Our DFT code, r²SCAN single point, 2 runs (6 atoms): 9 s (48 k-points) and 20 s (192 k-points) on 4 vCPUs (AMD EPYC).", "Our DFT code, r²SCAN single point with band energies (6 atoms, 135 k-points, bands at 164 k-points): 15 s on 16 vCPUs (AMD EPYC).", "Our DFT code, r²SCAN single point with band energies, 2 runs (6 atoms, 135 k-points): 21 s (bands at 16 k-points) and 30 s (bands at 4 k-points) on 4 vCPUs (AMD EPYC).", "Our DFT code, HSE06 single point with band energies (6 atoms, 72 k-points, bands at 1 k-point): 72 s on 16 vCPUs (AMD EPYC).", "Our DFT code, HSE06 single point (6 atoms, 72 k-points): 63 s on 16 vCPUs (AMD EPYC).", "Our DFT code, r²SCAN DFPT Γ-point phonons, permittivity and Born charges with their ground state (6 atoms, 192 k-points, further k-points of its own for the field's response): 1.7 min on 16 vCPUs (AMD EPYC).", "pydefect, finite-size charge corrections, 191 runs: 2 to 3 s each on 4 vCPUs, summing to 7.7 min.", "Its runs, timed or not, include those on the perfect crystal, and any on an element, but not those behind its hull of competing phases."]}}